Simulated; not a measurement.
{"material": "amorphous SiO₂/largely crystalline HfO₂ with an oxide layer of Pm", "family": "dipole layers between amorphous silica and largely crystalline hafnia", "design": {"dopant": "Pm", "codopant": null, "share": 50}, "added_cations_1e14_per_cm2": {"Pm": 7.26}, "method": "Learned potentials made this structure. NEP89 quenched the two films, and PET-MAD relaxed them, and then, with every mass set to 25 u, melted the middle of the stack at 5000 K, held it at 3200 K for 4.5 ps, cooled it to 1400 K in 9 ps and then to 100 K, and relaxed it. r²SCAN in our DFT code at 500 eV (PAW, Γ point, dipole correction) then relaxed it for up to 12 steps, towards 0.12 eV/Å. Atoms tagged 0 stayed where the potentials put them, and those tagged 2 moved as one body. The undoped stacks' and crystalline oxides' values were calculated beforehand in our DFT code, with the same PAW files. A threshold shift is the vacuum step of a blank, which is the same stack with a layer of HfO₂, less this stack's. The learned potential is poor for open 4f shells, so it melted La in place of Pm, and only the DFT relaxation tells the two apart. There Pm is trivalent, with its 4f electrons held in the core, so their levels are left out of the gap.", "check_against_measurements": "This method missed its check: for six elements, differences between mean shifts were 0.32 V off, where 0.25 was allowed and predicting no change gives 0.44. That supports a large change's direction, and not its size. The other quantities are unchecked. No measured shift was compared for Pm.", "limits": "There is no silicon channel, gate metal or fixed charge, and the layer was put at the interface by hand. The potentials have no explicit long-range electrostatics. PET-MAD's energies favour large dipoles more than r²SCAN's do, so it probably exaggerates differences between layers. The slab's free faces can set its gap. The melt's height is fixed by an assumed volume for each oxide, which the added thickness mostly repeats.", "note": "This is one small glass. Its step scatters from glass to glass by 0.6 to 1.2 V, depending on the layer, so only the mean of many is a prediction. A state's shares are as our DFT code divides it among the atoms, and another division would give other shares.", "caution": "Some of these results are doubtful; see the notes after them.", "zero_of_the_shifts": "The blank only adds HfO₂ to HfO₂, which should shift nothing, yet its vacuum step lies 0.26 ± 0.05 V from that of the stack with no layer, for an unknown cause. So the zero of these shifts is unsure by about that much, and those from the blank were mostly more negative than the measured ones.", "threshold_shift_of_all_cells_V": {"mean": -0.532, "standard_error": 0.08, "cells": 127, "mean_from_the_stack_with_no_layer": -0.267}, "r2SCAN": {"vacuum_step_hafnia_less_silica_eV": -0.768, "slab_gap_eV": 4.424, "highest_filled_state_shares": {"Si": 0.01, "O": 0.94, "Hf": 0.03, "Pm": 0.02}, "lowest_empty_state_shares": {"Si": 0.0, "O": 0.4, "Hf": 0.6, "Pm": 0.0}, "threshold_shift_V": -1.098, "largest_force_left_eV_per_angstrom": 0.118, "dopants": {"Pm": {"effective_coordination_number": 4.94, "oxygen_bond_angstrom": 2.346, "share_of_its_oxygens_on_Si": 0.59, "share_of_its_oxygens_on_Hf": 0.41}}, "Si_O_Si_bridges": 38, "oxygens_on_one_Si": 19, "O_O_bonds": 0}, "structure_from_the_learned_potentials": {"cell_angstrom": [10.5, 10.5, 30.0], "elements": "Si O O O O Si O Si O O O O O O O O Si O O O O Si Si O Si Si Si Si O O O O O O O O O Si O O O Si Si O O O Si O Si Si Si Si O O Si O O O O O O O Si Si O O Si Si O Si O O O O O O O Hf O O O O O O Hf Hf Hf Hf Hf Hf Hf O O Hf Hf Hf Hf Hf Hf Hf Hf Hf Hf O O O O O Hf O O O Hf O O Hf O O O O O O O O O O O O O Hf O O Hf O O O O O Hf O O O O O Pm O O O O Pm O O O O Pm O O Pm Pm O O Pm Pm Pm", "tags": "00000110011001011111111110001000100000011011111001110100100101001111111022111212111212111222212111111221221221112122111222122212221122221112211211111111111111111111", "positions_angstrom": [[9.438, 1.567, 7.602], [3.667, 6.087, 7.762], [10.252, 8.343, 5.982], [7.912, 2.169, 7.755], [0.241, 3.894, 8.884], [0.269, 6.456, 17.09], [4.994, 3.028, 13.324], [0.986, 3.529, 7.51], [6.335, 0.138, 7.517], [5.432, 4.077, 11.002], [3.472, 10.134, 13.041], [3.45, 8.221, 9.285], [4.907, 9.695, 5.625], [1.173, 2.033, 11.088], [9.073, 8.654, 8.481], [2.015, 5.941, 20.609], [0.795, 7.561, 12.329], [0.659, 3.085, 13.453], [0.09, 4.498, 11.259], [4.664, 10.49, 15.456], [3.808, 3.672, 18.731], [4.425, 3.907, 17.171], [4.885, 10.021, 13.919], [10.426, 5.212, 16.144], [9.694, 4.641, 9.89], [6.342, 1.71, 7.872], [2.511, 9.424, 8.695], [1.383, 8.343, 6.185], [2.138, 6.96, 11.779], [2.467, 2.821, 7.633], [5.47, 8.047, 7.565], [5.261, 2.635, 7.056], [6.176, 2.138, 9.454], [9.355, 0.16, 6.822], [1.267, 4.969, 6.836], [10.402, 2.577, 6.746], [9.43, 6.233, 9.222], [3.481, 10.419, 6.037], [10.253, 1.352, 8.996], [1.722, 10.258, 9.839], [5.299, 6.689, 9.847], [2.72, 5.62, 6.515], [4.382, 4.163, 12.299], [8.157, 4.026, 10.069], [2.788, 3.872, 11.957], [0.4, 3.446, 18.849], [6.353, 2.117, 13.29], [7.583, 8.795, 6.237], [6.082, 9.27, 6.702], [1.186, 3.426, 11.974], [2.107, 9.686, 13.895], [9.122, 7.703, 9.752], [2.229, 6.995, 5.752], [9.815, 0.158, 11.136], [9.071, 9.065, 6.893], [2.196, 9.582, 5.467], [8.721, 9.427, 13.124], [1.453, 8.596, 7.791], [3.56, 4.339, 5.849], [7.999, 8.438, 10.728], [3.37, 10.364, 7.677], [10.281, 8.112, 10.956], [4.518, 7.212, 8.574], [3.714, 2.834, 6.536], [7.196, 2.414, 11.908], [7.415, 6.266, 18.808], [9.123, 9.289, 11.625], [6.758, 3.211, 10.555], [4.502, 5.626, 12.976], [0.542, 0.818, 10.276], [1.045, 9.12, 12.811], [3.457, 1.497, 5.606], [0.334, 9.809, 22.507], [3.839, 2.035, 22.715], [1.342, 0.35, 14.751], [2.206, 1.895, 17.114], [5.522, 8.635, 20.663], [7.337, 0.563, 24.096], [5.549, 3.418, 20.818], [7.333, 9.809, 22.508], [3.94, 1.03, 18.885], [5.65, 5.899, 20.589], [2.148, 3.432, 20.823], [5.585, 6.97, 24.526], [7.41, 4.849, 20.389], [3.837, 0.562, 24.094], [9.208, 2.156, 18.899], [7.365, 10.113, 20.415], [2.071, 7.442, 19.189], [2.085, 8.4, 22.991], [9.086, 3.154, 23.011], [9.084, 4.528, 24.48], [2.087, 1.713, 24.531], [9.052, 7.5, 19.176], [5.586, 8.4, 22.991], [0.335, 10.095, 20.411], [2.06, 2.129, 19.135], [5.644, 2.176, 19.226], [5.678, 7.348, 18.982], [3.839, 4.935, 20.433], [3.835, 10.073, 20.406], [7.335, 5.82, 24.106], [3.835, 5.82, 24.105], [3.84, 6.414, 18.961], [9.085, 6.969, 24.526], [5.584, 9.774, 24.458], [3.367, 4.304, 16.027], [2.083, 4.528, 24.48], [5.587, 3.152, 23.012], [9.073, 0.722, 20.484], [5.436, 8.496, 13.766], [5.636, 0.69, 20.681], [0.335, 5.819, 24.104], [5.471, 5.148, 17.165], [3.834, 4.56, 22.526], [0.336, 0.563, 24.094], [2.099, 0.693, 20.626], [9.223, 2.299, 16.809], [9.128, 5.99, 20.636], [0.334, 4.561, 22.525], [5.585, 4.528, 24.48], [7.336, 4.562, 22.525], [2.115, 8.666, 20.899], [0.336, 2.038, 22.716], [9.088, 9.772, 24.459], [2.084, 6.969, 24.524], [0.334, 8.677, 19.003], [3.836, 7.284, 22.709], [0.335, 7.283, 22.708], [9.086, 8.399, 22.991], [5.525, 8.065, 17.066], [9.132, 3.415, 20.801], [2.088, 3.152, 23.011], [9.087, 1.712, 24.533], [7.335, 7.283, 22.708], [7.338, 2.038, 22.717], [0.229, 6.098, 18.738], [0.4, 0.906, 18.8], [0.311, 4.748, 20.414], [5.588, 1.712, 24.533], [2.087, 9.775, 24.46], [7.429, 8.834, 18.828], [8.387, 9.839, 15.673], [3.831, 9.808, 22.506], [1.245, 3.355, 15.712], [7.367, 2.345, 14.529], [5.95, 0.542, 13.223], [2.678, 8.592, 14.929], [9.034, 8.702, 20.872], [4.723, 6.622, 15.392], [1.72, 7.174, 17.091], [7.024, 5.968, 15.069], [9.446, 7.422, 17.033], [3.436, 8.964, 18.743], [2.685, 10.117, 16.802], [10.275, 6.858, 13.309], [5.438, 2.605, 17.1], [8.576, 7.555, 14.756], [7.52, 4.08, 16.37], [7.441, 3.517, 18.838], [7.264, 0.99, 18.734], [4.33, 7.556, 11.714], [9.388, 0.909, 14.521], [6.584, 10.176, 16.846]]}, "structure_after_r2SCAN": {"cell_angstrom": [10.5, 10.5, 30.0], "elements": "Si O O O O Si O Si O O O O O O O O Si O O O O Si Si O Si Si Si Si O O O O O O O O O Si O O O Si Si O O O Si O Si Si Si Si O O Si O O O O O O O Si Si O O Si Si O Si O O O O O O O Hf O O O O O O Hf Hf Hf Hf Hf Hf Hf O O Hf Hf Hf Hf Hf Hf Hf Hf Hf Hf O O O O O Hf O O O Hf O O Hf O O O O O O O O O O O O O Hf O O Hf O O O O O Hf O O O O O Pm O O O O Pm O O O O Pm O O Pm Pm O O Pm Pm Pm", "tags": "00000110011001011111111110001000100000011011111001110100100101001111111022111212111212111222212111111221221221112122111222122212221122221112211211111111111111111111", "positions_angstrom": [[9.438, 1.567, 7.602], [3.667, 6.087, 7.762], [10.252, 8.343, 5.982], [7.912, 2.169, 7.755], [0.241, 3.894, 8.884], [1.12, 6.142, 16.769], [5.136, 2.89, 13.297], [0.986, 3.529, 7.51], [6.335, 0.138, 7.517], [5.55, 4.023, 11.016], [3.629, 10.165, 13.085], [3.45, 8.221, 9.285], [4.907, 9.695, 5.625], [1.231, 2.054, 11.027], [9.073, 8.654, 8.481], [2.777, 5.651, 20.339], [0.972, 7.645, 12.235], [0.773, 3.04, 13.415], [0.182, 4.516, 11.254], [4.783, 10.072, 15.54], [4.457, 3.426, 18.476], [5.072, 3.599, 16.928], [5.003, 9.848, 13.958], [11.296, 4.847, 15.927], [9.734, 4.642, 9.913], [6.342, 1.71, 7.872], [2.511, 9.424, 8.695], [1.383, 8.343, 6.185], [2.259, 6.948, 11.674], [2.467, 2.821, 7.633], [5.47, 8.047, 7.565], [5.261, 2.635, 7.056], [6.184, 2.103, 9.448], [9.355, 0.16, 6.822], [1.267, 4.969, 6.836], [10.402, 2.577, 6.746], [9.43, 6.233, 9.222], [3.481, 10.419, 6.037], [10.253, 1.352, 8.996], [1.731, 10.276, 9.815], [5.322, 6.667, 9.824], [2.72, 5.62, 6.515], [4.511, 4.051, 12.299], [8.223, 3.972, 10.108], [2.909, 3.807, 11.964], [1.124, 3.122, 18.574], [6.52, 2.003, 13.293], [7.583, 8.795, 6.237], [6.082, 9.27, 6.702], [1.272, 3.417, 11.951], [2.15, 9.813, 13.76], [9.171, 7.709, 9.754], [2.229, 6.995, 5.752], [9.838, 0.169, 11.136], [9.071, 9.065, 6.893], [2.196, 9.582, 5.467], [8.927, 9.352, 13.171], [1.453, 8.596, 7.791], [3.56, 4.339, 5.849], [8.079, 8.436, 10.764], [3.37, 10.364, 7.677], [10.368, 8.111, 10.906], [4.518, 7.212, 8.574], [3.714, 2.834, 6.536], [7.25, 2.215, 11.839], [8.279, 5.875, 18.411], [9.221, 9.273, 11.643], [6.837, 3.125, 10.554], [4.668, 5.514, 12.984], [0.558, 0.828, 10.269], [1.241, 9.251, 12.537], [3.457, 1.497, 5.606], [1.106, 9.505, 22.205], [4.61, 1.731, 22.413], [1.416, 0.533, 14.557], [2.925, 1.574, 16.867], [6.258, 8.333, 20.312], [8.109, 0.258, 23.794], [6.309, 3.135, 20.544], [8.105, 9.504, 22.207], [4.721, 0.808, 18.69], [6.488, 5.583, 20.268], [2.9, 3.15, 20.543], [6.357, 6.665, 24.225], [8.229, 4.532, 20.095], [4.608, 0.257, 23.792], [9.934, 1.851, 18.59], [8.111, 9.783, 20.097], [2.864, 7.145, 18.908], [2.857, 8.096, 22.689], [9.858, 2.849, 22.709], [9.856, 4.223, 24.178], [2.859, 1.408, 24.229], [9.85, 7.192, 18.848], [6.358, 8.095, 22.689], [1.078, 9.797, 20.107], [2.822, 1.847, 18.846], [6.418, 1.881, 18.992], [6.537, 6.97, 18.665], [4.605, 4.667, 20.164], [4.577, 9.786, 20.099], [8.107, 5.515, 23.804], [4.607, 5.516, 23.803], [4.634, 6.196, 18.762], [9.857, 6.664, 24.224], [6.356, 9.47, 24.156], [4.017, 4.03, 15.796], [2.855, 4.223, 24.178], [6.358, 2.847, 22.71], [9.816, 0.424, 20.152], [5.451, 8.313, 13.631], [6.419, 0.385, 20.436], [1.107, 5.514, 23.802], [6.123, 4.854, 16.98], [4.605, 4.255, 22.224], [1.108, 0.258, 23.792], [2.817, 0.401, 20.321], [9.847, 2.104, 16.498], [9.915, 5.703, 20.33], [1.106, 4.256, 22.223], [6.357, 4.223, 24.178], [8.108, 4.257, 22.223], [2.878, 8.368, 20.602], [1.108, 1.734, 22.414], [9.86, 9.468, 24.157], [2.856, 6.664, 24.223], [1.133, 8.431, 18.632], [4.608, 6.979, 22.408], [1.106, 6.978, 22.406], [9.858, 8.094, 22.69], [6.246, 7.7, 16.789], [9.886, 3.113, 20.504], [2.859, 2.847, 22.709], [9.858, 1.407, 24.231], [8.107, 6.978, 22.406], [8.109, 1.733, 22.415], [1.037, 5.83, 18.442], [1.136, 0.564, 18.436], [1.099, 4.449, 20.116], [6.36, 1.408, 24.232], [2.858, 9.47, 24.158], [8.168, 8.456, 18.541], [8.596, 9.722, 15.676], [4.603, 9.504, 22.204], [1.909, 2.964, 15.429], [7.653, 2.36, 14.405], [6.138, 0.424, 13.451], [2.394, 8.646, 14.817], [9.838, 8.397, 20.545], [5.369, 6.237, 15.229], [2.581, 6.853, 16.806], [7.587, 5.783, 14.902], [10.304, 7.14, 16.701], [4.055, 8.799, 18.381], [2.704, 9.758, 16.727], [10.516, 6.968, 13.287], [6.126, 2.332, 16.872], [8.993, 7.55, 14.811], [8.127, 3.913, 16.194], [8.195, 3.193, 18.548], [7.957, 0.639, 18.424], [4.406, 7.397, 11.718], [9.541, 0.862, 14.528], [6.752, 9.9, 16.769]]}, "notes_on_the_results": {"known_limit": "Where our DFT code holds a lanthanide's 4f shell in the core, it uses pslibrary's PAW files with an added f projector. That projector was set by agreement with VASP, so a repeat in VASP isn't wholly independent. "}, "run_times": ["melt and quench of 2 cells with the learned potential PET-MAD, 64 runs (164 atoms): 2,072 to 5,028 s each on 4 vCPUs (AMD EPYC, Intel Xeon).", "r²SCAN relaxation in our DFT code, 128 runs (164 atoms): 156 to 1,005 s each on 16 vCPUs (AMD EPYC, Intel Xeon).", "HSE06 single point in our DFT code, 4 runs (164 atoms): 430 to 716 s each on 16 vCPUs (AMD EPYC, Intel Xeon)."]}